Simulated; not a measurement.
{"material": "amorphous SiO₂/largely crystalline HfO₂ with an oxide layer of 75% Sr and 25% Ba", "family": "dipole layers between amorphous silica and largely crystalline hafnia", "design": {"dopant": "Ba", "codopant": "Sr", "share": 75}, "added_cations_1e14_per_cm2": {"Ba": 1.81, "Sr": 5.44}, "method": "Learned potentials made this structure. NEP89 quenched the two films, and PET-MAD relaxed them, and then, with every mass set to 25 u, melted the middle of the stack at 5000 K, held it at 3200 K for 4.5 ps, cooled it to 1400 K in 9 ps and then to 100 K, and relaxed it. r²SCAN at 500 eV (PAW, Γ point, dipole correction) then relaxed it for up to 12 steps, towards 0.12 eV/Å. Atoms tagged 0 stayed where the potentials put them, and those tagged 2 moved as one body. The undoped stacks' and crystalline oxides' values were calculated beforehand in the DFT code, with the same PAW files. A threshold shift is the vacuum step of a blank, which is the same stack with a layer of HfO₂, less this stack's.", "check_against_measurements": "This method missed its check: for six elements, differences between mean shifts were 0.32 V off, where 0.25 was allowed and predicting no change gives 0.44. That supports a large change's direction, and not its size. The other quantities are unchecked. No measured shift was compared for Ba. Measured with Sr alone, in other stacks: the most negative of five caps of unknown dose (Kirsch et al., Applied Physics Letters, 2008), whose shifts were 0.25 to 0.6 V in size (Sivasubramani et al., VLSI Symposium 2007).", "limits": "There is no silicon channel, gate metal or fixed charge, and the layer was put at the interface by hand. The potentials have no explicit long-range electrostatics. PET-MAD's energies favour large dipoles more than r²SCAN's do, so it probably exaggerates differences between layers. The slab's free faces can set its gap. The melt's height is fixed by an assumed volume for each oxide, which the added thickness mostly repeats.", "note": "This is one small glass. Its step scatters from glass to glass by 0.6 to 1.2 V, depending on the layer, so only the mean of many is a prediction. A state's shares are as the DFT code divides it among the atoms, and another division would give other shares.", "zero_of_the_shifts": "The blank only adds HfO₂ to HfO₂, which should shift nothing, yet its vacuum step lies 0.26 ± 0.05 V from that of the stack with no layer, for an unknown cause. So the zero of these shifts is unsure by about that much, and those from the blank were mostly more negative than the measured ones.", "threshold_shift_of_all_cells_V": {"mean": -1.08, "standard_error": 0.088, "cells": 127, "mean_from_the_stack_with_no_layer": -0.823}, "r2SCAN": {"vacuum_step_hafnia_less_silica_eV": 1.171, "slab_gap_eV": 2.937, "highest_filled_state_shares": {"O": 0.96, "Si": 0.0, "Hf": 0.04, "Sr": 0.0, "Ba": 0.0}, "lowest_empty_state_shares": {"O": 0.7, "Si": 0.21, "Hf": 0.01, "Sr": 0.07, "Ba": 0.02}, "threshold_shift_V": -2.831, "largest_force_left_eV_per_angstrom": 0.083, "dopants": {"Ba": {"effective_coordination_number": 5.88, "oxygen_bond_angstrom": 2.729, "share_of_its_oxygens_on_Si": 0.5, "share_of_its_oxygens_on_Hf": 0.71}, "Sr": {"effective_coordination_number": 5.13, "oxygen_bond_angstrom": 2.512, "share_of_its_oxygens_on_Si": 0.31, "share_of_its_oxygens_on_Hf": 0.75}}, "Si_O_Si_bridges": 43, "oxygens_on_one_Si": 10, "O_O_bonds": 0}, "structure_from_the_learned_potentials": {"cell_angstrom": [10.5, 10.5, 29.0], "elements": "O O O O O O Si O O O O Si O Si O O O O O O Si Si O O O Si O O Si Si O O Si O O O Si Si O O O Si O Si O Si O O O O O Si Si Si O O Si Si O Si O Si O Si O O O Si O O O Si O Hf Hf O O Hf O Hf Hf O O Hf O O Hf O O O O O Hf Hf Hf O O O O O O Hf O Hf O O O Hf O Hf O Hf Hf Hf O O Hf O O O O O O Hf O O O O O O O O Hf O O O Hf Hf O O Hf Hf O O Sr O Ba Sr O Sr O O O Sr O O Sr O Sr Ba", "tags": "0111001010010010101010111001010000101100101101000110011100100100110111011222112211222222211111112221222212221112211111212111122211211221212221111111111111111111", "positions_angstrom": [[5.513, 0.102, 5.507], [9.459, 0.921, 9.836], [0.898, 5.802, 13.325], [4.812, 3.649, 13.174], [1.048, 9.253, 6.271], [4.401, 6.578, 8.396], [4.349, 3.398, 9.632], [0.268, 1.223, 5.466], [5.437, 0.551, 12.4], [9.171, 1.807, 7.452], [7.974, 6.078, 5.338], [5.502, 3.125, 14.558], [6.774, 4.021, 6.316], [9.333, 6.546, 8.08], [6.864, 2.537, 11.08], [2.059, 8.61, 8.584], [2.419, 9.8, 10.816], [5.366, 3.629, 8.398], [9.134, 6.497, 9.704], [2.837, 3.448, 8.958], [5.266, 7.609, 9.302], [8.251, 4.642, 6.117], [6.63, 7.148, 10.048], [8.254, 4.744, 12.459], [5.899, 6.021, 12.658], [6.03, 10.327, 8.521], [4.247, 4.987, 6.353], [6.318, 0.157, 10.032], [10.263, 1.562, 8.605], [2.512, 8.346, 10.137], [8.074, 7.434, 7.525], [4.642, 2.486, 6.099], [9.298, 1.867, 5.832], [9.106, 3.44, 5.395], [0.132, 10.336, 11.832], [2.879, 0.58, 6.006], [5.82, 1.368, 11.052], [1.767, 5.83, 12.009], [4.71, 0.629, 7.981], [7.489, 8.835, 5.411], [4.546, 2.203, 15.464], [4.408, 0.924, 6.391], [1.748, 7.178, 10.984], [1.654, 0.458, 11.687], [7.22, 0.104, 7.468], [4.723, 4.983, 12.266], [5.75, 8.758, 8.284], [9.016, 5.047, 7.506], [2.831, 7.26, 6.45], [2.328, 0.478, 13.105], [1.64, 1.874, 10.881], [1.318, 0.357, 6.387], [1.547, 7.996, 7.177], [1.597, 3.251, 10.028], [4.646, 4.613, 10.685], [1.473, 4.544, 10.995], [7.268, 7.373, 6.092], [4.265, 6.544, 6.774], [8.78, 8.99, 10.279], [5.257, 3.793, 6.785], [1.049, 0.831, 7.924], [7.523, 6.048, 13.021], [5.643, 7.14, 6.131], [7.098, 10.354, 5.856], [4.439, 1.987, 10.395], [4.137, 8.079, 10.38], [0.276, 7.023, 7.46], [9.185, 10.374, 11.072], [8.114, 7.33, 12.155], [0.207, 3.066, 9.161], [8.124, 0.929, 5.194], [8.14, 7.546, 10.569], [7.307, 7.846, 17.147], [0.495, 1.921, 23.375], [0.495, 7.176, 23.373], [5.748, 3.074, 23.797], [4.778, 0.371, 17.413], [7.454, 3.906, 19.351], [9.249, 8.326, 23.798], [9.246, 9.761, 22.27], [4.041, 3.026, 19.809], [2.096, 5.847, 17.738], [2.24, 8.323, 23.8], [7.495, 7.177, 23.378], [7.494, 0.672, 21.789], [3.994, 0.672, 21.787], [2.245, 4.51, 22.277], [5.746, 8.325, 23.806], [9.246, 5.883, 23.747], [4.422, 8.401, 18.345], [5.638, 4.409, 20.222], [4.756, 6.94, 16.188], [5.763, 2.152, 17.23], [0.734, 9.312, 18.697], [7.555, 0.51, 19.717], [9.033, 9.659, 19.975], [7.498, 3.398, 21.982], [3.995, 5.923, 21.792], [0.498, 5.914, 21.794], [5.836, 9.91, 20.149], [0.497, 3.389, 21.984], [3.994, 7.174, 23.378], [5.742, 0.634, 23.744], [2.244, 9.759, 22.268], [5.984, 2.051, 19.312], [0.495, 8.638, 21.975], [2.248, 5.881, 23.748], [5.747, 4.514, 22.272], [8.632, 2.191, 19.63], [6.525, 6.153, 16.342], [0.172, 7.286, 19.097], [5.745, 9.762, 22.274], [9.249, 4.512, 22.276], [8.255, 9.412, 16.597], [6.884, 2.209, 14.384], [9.115, 4.854, 20.019], [4.22, 9.007, 16.424], [6.833, 5.535, 18.211], [2.243, 3.071, 23.805], [4.332, 3.441, 17.873], [3.996, 3.397, 21.987], [2.889, 8.525, 14.996], [2.436, 4.396, 20.076], [3.96, 10.097, 19.305], [8.459, 9.899, 14.723], [9.244, 0.631, 23.742], [3.996, 8.645, 21.989], [0.494, 0.664, 21.79], [7.648, 3.133, 17.388], [7.709, 0.533, 17.616], [7.494, 5.924, 21.794], [3.076, 1.448, 19.298], [6.918, 0.296, 13.814], [9.246, 3.073, 23.802], [5.743, 5.883, 23.746], [2.239, 9.43, 20.122], [7.496, 1.928, 23.371], [0.781, 5.343, 19.087], [7.494, 8.645, 21.987], [2.244, 0.629, 23.74], [3.994, 1.924, 23.373], [9.591, 2.143, 17.722], [0.313, 0.767, 18.403], [5.962, 4.353, 15.49], [4.175, 6.194, 19.056], [10.281, 1.86, 15.844], [0.647, 10.023, 14.816], [8.358, 3.922, 10.216], [3.338, 5.792, 12.58], [4.02, 9.165, 12.987], [0.134, 3.821, 17.892], [2.372, 9.728, 17.43], [7.74, 6.258, 14.612], [8.268, 7.245, 19.683], [8.114, 0.246, 12.164], [5.629, 9.661, 14.898], [2.534, 6.175, 15.42], [10.082, 8.986, 16.973], [2.312, 1.823, 17.079], [9.295, 3.868, 14.639]]}, "structure_after_r2SCAN": {"cell_angstrom": [10.5, 10.5, 29.0], "elements": "O O O O O O Si O O O O Si O Si O O O O O O Si Si O O O Si O O Si Si O O Si O O O Si Si O O O Si O Si O Si O O O O O Si Si Si O O Si Si O Si O Si O Si O O O Si O O O Si O Hf Hf O O Hf O Hf Hf O O Hf O O Hf O O O O O Hf Hf Hf O O O O O O Hf O Hf O O O Hf O Hf O Hf Hf Hf O O Hf O O O O O O Hf O O O O O O O O Hf O O O Hf Hf O O Hf Hf O O Sr O Ba Sr O Sr O O O Sr O O Sr O Sr Ba", "tags": "0111001010010010101010111001010000101100101101000110011100100100110111011222112211222222211111112221222212221112211111212111122211211221212221111111111111111111", "positions_angstrom": [[5.513, 0.102, 5.507], [9.474, 0.934, 9.839], [0.889, 5.893, 13.283], [4.924, 3.709, 13.126], [1.048, 9.253, 6.271], [4.401, 6.578, 8.396], [4.36, 3.428, 9.639], [0.268, 1.223, 5.466], [5.505, 0.641, 12.397], [9.171, 1.807, 7.452], [7.974, 6.078, 5.338], [5.626, 3.246, 14.53], [6.774, 4.021, 6.316], [9.333, 6.546, 8.08], [6.918, 2.582, 10.966], [2.059, 8.61, 8.584], [2.458, 9.849, 10.78], [5.366, 3.629, 8.398], [9.148, 6.492, 9.698], [2.837, 3.448, 8.958], [5.272, 7.607, 9.306], [8.251, 4.642, 6.117], [6.65, 7.158, 10.023], [8.214, 4.8, 12.646], [5.897, 6.137, 12.622], [6.03, 10.327, 8.521], [4.247, 4.987, 6.353], [6.312, 0.169, 10.026], [10.263, 1.562, 8.605], [2.531, 8.381, 10.136], [8.074, 7.434, 7.525], [4.642, 2.486, 6.099], [9.298, 1.867, 5.832], [9.106, 3.44, 5.395], [0.171, 10.322, 11.792], [2.879, 0.58, 6.006], [5.868, 1.418, 11.031], [1.771, 5.871, 11.986], [4.71, 0.629, 7.981], [7.489, 8.835, 5.411], [4.64, 2.396, 15.462], [4.408, 0.924, 6.391], [1.76, 7.212, 10.958], [1.676, 0.482, 11.673], [7.22, 0.104, 7.468], [4.758, 5.046, 12.242], [5.75, 8.758, 8.284], [9.016, 5.047, 7.506], [2.831, 7.26, 6.45], [2.367, 0.53, 13.076], [1.613, 1.91, 10.885], [1.318, 0.357, 6.387], [1.547, 7.996, 7.177], [1.597, 3.274, 10.018], [4.657, 4.664, 10.66], [1.427, 4.585, 10.959], [7.268, 7.373, 6.092], [4.265, 6.544, 6.774], [8.814, 8.996, 10.223], [5.257, 3.793, 6.785], [1.049, 0.831, 7.924], [7.508, 6.168, 13.065], [5.643, 7.14, 6.131], [7.098, 10.354, 5.856], [4.463, 2.024, 10.406], [4.152, 8.1, 10.373], [0.276, 7.023, 7.46], [9.216, 10.36, 11.056], [8.153, 7.36, 12.115], [0.225, 3.07, 9.129], [8.124, 0.929, 5.194], [8.158, 7.562, 10.539], [7.294, 8.029, 17.118], [0.687, 2.031, 23.299], [0.688, 7.286, 23.297], [5.94, 3.184, 23.72], [4.906, 0.449, 17.36], [7.621, 4.03, 19.276], [9.441, 8.436, 23.722], [9.438, 9.871, 22.193], [4.207, 3.158, 19.754], [2.182, 5.983, 17.717], [2.432, 8.434, 23.723], [7.687, 7.288, 23.302], [7.687, 0.782, 21.712], [4.186, 0.782, 21.71], [2.437, 4.62, 22.2], [5.938, 8.436, 23.729], [9.438, 5.994, 23.67], [4.491, 8.518, 18.338], [5.82, 4.525, 20.14], [4.759, 7.002, 16.211], [5.934, 2.203, 17.208], [0.818, 9.424, 18.727], [7.731, 0.624, 19.668], [9.25, 9.779, 19.86], [7.691, 3.508, 21.906], [4.187, 6.033, 21.715], [0.69, 6.025, 21.717], [6.044, 9.995, 20.072], [0.689, 3.499, 21.908], [4.187, 7.284, 23.301], [5.934, 0.744, 23.667], [2.436, 9.869, 22.192], [6.153, 2.143, 19.261], [0.687, 8.749, 21.899], [2.44, 5.992, 23.672], [5.939, 4.625, 22.196], [8.792, 2.31, 19.557], [6.564, 6.322, 16.315], [0.282, 7.4, 19.087], [5.937, 9.872, 22.198], [9.441, 4.622, 22.199], [8.353, 9.523, 16.588], [6.962, 2.255, 14.402], [9.288, 4.982, 19.922], [4.238, 9.094, 16.426], [7.033, 5.648, 18.121], [2.435, 3.181, 23.728], [4.53, 3.559, 17.823], [4.188, 3.507, 21.911], [2.96, 8.576, 14.93], [2.598, 4.507, 20.002], [4.15, 10.23, 19.299], [8.539, 9.996, 14.711], [9.436, 0.741, 23.666], [4.188, 8.756, 21.912], [0.687, 0.775, 21.714], [7.803, 3.236, 17.306], [7.808, 0.662, 17.559], [7.686, 6.034, 21.718], [3.268, 1.569, 19.233], [6.976, 0.346, 13.818], [9.438, 3.184, 23.725], [5.936, 5.994, 23.67], [2.4, 9.554, 20.04], [7.688, 2.038, 23.295], [0.894, 5.456, 19.084], [7.686, 8.756, 21.911], [2.436, 0.739, 23.664], [4.186, 2.034, 23.296], [9.778, 2.245, 17.696], [0.507, 0.892, 18.344], [6.191, 4.523, 15.326], [4.277, 6.304, 19.018], [10.359, 1.953, 15.787], [0.749, 10.096, 14.869], [8.614, 3.927, 10.521], [3.337, 5.79, 12.54], [4.072, 9.247, 12.975], [0.275, 3.95, 17.803], [2.455, 9.846, 17.311], [7.735, 6.585, 14.603], [8.369, 7.368, 19.626], [8.135, 0.244, 12.124], [5.658, 9.744, 14.844], [2.543, 6.261, 15.405], [10.157, 9.062, 16.991], [2.501, 1.926, 17.033], [9.193, 4.032, 14.922]]}, "run_times": ["melt and quench of 2 cells with the learned potential PET-MAD, 64 runs (160 atoms): 2,636 to 7,212 s each on 4 vCPUs (AMD EPYC, Intel Xeon).", "r²SCAN relaxation, 127 runs (160 atoms): 93 to 1,221 s each on 16 vCPUs (AMD EPYC, Intel Xeon).", "HSE06 single point, 4 runs (160 atoms): 686 to 1,504 s each on 16 vCPUs (AMD EPYC, Intel Xeon)."]}